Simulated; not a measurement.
{"formula": "Ca2Ga7Al", "space_group": "P-4m2", "property": "electric field gradients and quadrupole couplings", "method": {"name": "r²SCAN", "program": "dft", "known_error": "In our tests on 74 crystals, 83 quadrupole couplings of various elements lay typically 10% from the measured ones, and within 25% four times in five, though small ones can be far off."}, "notes": ["The gradients are for atoms at rest. Vzz is the tensor's principal value of largest size. A coupling is the size of eQVzz/h, for the isotope's tabulated quadrupole moment Q (Stone, IAEA, INDC(NDS)-0833, 2021). A site's number counts its element's sites in the structure's order."], "caution": "Some of these results are doubtful; see the notes after them.", "values": {"sites": {"Ca": {"Vzz_1e21_V_per_m2": 0.82, "asymmetry": 0.31, "isotope": "43Ca", "quadrupole_coupling_size_MHz": 0.805, "highest_NQR_line_MHz": 0.171}, "Ga1": {"Vzz_1e21_V_per_m2": -5.85, "asymmetry": 0.0, "isotope": "69Ga", "quadrupole_coupling_size_MHz": 24.2, "highest_NQR_line_MHz": 12.1}, "Ga2": {"Vzz_1e21_V_per_m2": -5.48, "asymmetry": 0.0, "isotope": "69Ga", "quadrupole_coupling_size_MHz": 22.7, "highest_NQR_line_MHz": 11.3}, "Ga3": {"Vzz_1e21_V_per_m2": -4.22, "asymmetry": 0.0, "isotope": "69Ga", "quadrupole_coupling_size_MHz": 17.5, "highest_NQR_line_MHz": 8.73}, "Ga4": {"Vzz_1e21_V_per_m2": 3.29, "asymmetry": 0.07, "isotope": "69Ga", "quadrupole_coupling_size_MHz": 13.6, "highest_NQR_line_MHz": 6.81}, "Ga5": {"Vzz_1e21_V_per_m2": -2.08, "asymmetry": 0.12, "isotope": "69Ga", "quadrupole_coupling_size_MHz": 8.61, "highest_NQR_line_MHz": 4.31}, "Al": {"Vzz_1e21_V_per_m2": -1.88, "asymmetry": 0.0, "Vzz_axis": "along c", "isotope": "27Al", "quadrupole_coupling_size_MHz": 6.65, "highest_NQR_line_MHz": 1.99}}}, "structure": {"cell": {"a": 4.306, "c": 10.691}, "sites": [["Ca", "2g", 0, 0.5, 0.2458], ["Ga", "1a", 0, 0, 0], ["Ga", "1b", 0.5, 0.5, 0], ["Ga", "1c", 0.5, 0.5, 0.5], ["Ga", "2g", 0, 0.5, 0.637], ["Ga", "2g", 0, 0.5, 0.8658], ["Al", "1d", 0, 0, 0.5]], "relaxed_in": "r²SCAN", "starting_structure": "a calculated one from the Alexandria database"}, "ground_state": {"method": "r²SCAN", "program": "dft", "energy_above_hull_meV_per_atom": 6, "magnetic_order": "none"}, "notes_on_the_results": {"notes": ["By Löwdin's projections, Al's p orbital along the axis of Vzz holds 0.77 electrons, and the two across it 0.60 each on average. These counts move charge from anions to cations, so they compare only between sites with like neighbours, and to about 0.03 electron. In our tests an imbalance of under 0.2 electron followed the gradient poorly.", "At Ca, Ga1, Ga2, Ga3, Ga4 and Ga5, a coarser mesh of k-points may change the gradient by up to a quarter, or by 0.04 × 10²¹ V/m² where it is small."]}, "run_times": {"this_property": ["r²SCAN single point with electric field gradients, 2 runs (10 atoms): 12 s (968 k-points) and 19 s (1,960 k-points) on 16 vCPUs (AMD EPYC).", "r²SCAN single point (10 atoms, 432 k-points): 31 s on 4 vCPUs (AMD EPYC).", "Together these used 10 vCPU-minutes."]}}